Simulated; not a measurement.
{"material": "amorphous Sn₃₆In₂₈Zn₁₈Zr₁₈ oxide", "nominal_atomic_percent": {"In": 10.45, "O": 62.69, "Sn": 13.43, "Zn": 6.72, "Zr": 6.72}, "how_its_cells_were_made": "The learned potential PET-MAD-S 1.6 cooled 6 melts of about 99 atoms (starting temperature 3300 to 4000 K) at 73 to 270 K/ps, with its pressure corrected to DFT's, to 45% of their starting temperature, and then to 300 K in a few ps. VASP, in r²SCAN+rVV10 without spin, then relaxed each glass's atoms and volume at 0 K. Springs kept the hot anions from pairing. So fast a quench leaves more disorder than a real glass has, and the composition may really crystallise or unmix.", "cell": "Number 5 of 6. One cell's values scatter about the glass's.", "atoms_in_the_cell": {"In": 12, "O": 62, "Sn": 13, "Zn": 6, "Zr": 6}, "structure": {"method": "A learned potential's quench, last relaxed in r²SCAN+rVV10 by our DFT code.", "cubic_cell_side_angstrom": 10.797, "positions_angstrom": {"In": [[10.49, 9.5, 6.21], [0.33, 5.44, 6.6], [2.63, 6.16, 4.61], [9.62, 6.27, 9.13], [3.59, 0.97, 4.27], [4.46, 8.7, 2.13], [6.81, 6.53, 3.77], [10.02, 8.7, 0.87], [1.73, 3.39, 2.35], [2.02, 10.43, 0.75], [6.1, 3.6, 4.93], [4.28, 1.92, 10.47]], "O": [[1.24, 10.01, 7.53], [10.66, 2.56, 3.37], [2.91, 3.48, 9.26], [7.73, 4.45, 8.85], [2.67, 5.37, 2.67], [5.17, 5.05, 3.73], [0.54, 9.73, 10.17], [7.96, 8.48, 0.02], [0.13, 7.41, 7.5], [3.38, 9.06, 8.65], [8.7, 5.7, 3.4], [5.79, 7.01, 1.9], [4.04, 10.44, 5.99], [9.07, 5.3, 7.08], [6.68, 10.42, 8.9], [0.32, 10.27, 2.08], [9.97, 0.77, 5.65], [8.28, 0.41, 3.22], [9.34, 9.91, 8.02], [5.67, 3.14, 9.49], [6.05, 8.52, 4.13], [2.43, 6.69, 9.18], [0.41, 8.46, 4.6], [0.55, 5.73, 4.53], [8.08, 1.98, 9.09], [0.9, 1.93, 0.87], [6.04, 9.98, 1.6], [3.35, 8.09, 3.86], [4.72, 5.25, 7.76], [8.85, 8.23, 2.63], [9.08, 0.09, 0.35], [7.8, 2.95, 3.94], [6.73, 5.58, 5.63], [7.01, 0.24, 6.33], [3.76, 5.7, 0.33], [7.72, 2.7, 6.56], [3.28, 7.34, 6.35], [5.79, 6.66, 9.49], [3.27, 10.52, 2.5], [2.68, 0.72, 9.95], [5.75, 7.99, 7.06], [6.42, 1.51, 0.53], [0.58, 7.31, 2.0], [0.02, 4.55, 8.81], [8.04, 7.4, 8.26], [8.5, 8.81, 5.58], [4.58, 1.12, 8.4], [8.94, 2.86, 1.2], [2.46, 2.78, 4.21], [10.61, 3.35, 6.24], [3.75, 2.95, 1.47], [2.84, 8.36, 0.8], [1.65, 0.24, 4.74], [5.5, 1.65, 4.0], [2.33, 4.81, 6.27], [10.69, 2.02, 8.89], [0.22, 7.26, 10.3], [6.27, 4.63, 0.91], [2.31, 1.88, 6.88], [1.08, 4.6, 0.67], [5.1, 2.83, 6.55], [8.58, 5.63, 0.11]], "Sn": [[1.9, 6.51, 0.62], [4.14, 7.21, 8.23], [0.85, 1.99, 5.25], [4.5, 4.78, 1.91], [3.0, 0.13, 7.8], [10.21, 7.06, 3.58], [4.55, 8.62, 5.48], [1.04, 3.21, 10.0], [8.16, 1.33, 5.06], [6.98, 6.73, 0.32], [1.31, 8.38, 8.82], [3.43, 3.56, 7.29], [7.17, 10.38, 0.01]], "Zn": [[6.29, 1.03, 2.43], [7.86, 9.37, 3.82], [9.13, 3.9, 2.94], [4.7, 4.81, 9.72], [10.15, 0.26, 9.3], [1.62, 9.51, 3.53]], "Zr": [[7.61, 9.22, 7.39], [9.95, 1.19, 1.91], [6.43, 1.6, 7.89], [9.29, 3.27, 7.82], [7.5, 3.39, 10.63], [7.0, 5.85, 7.55]]}}, "density": {"method": "The volume that VASP's r²SCAN+rVV10 gave after the learned potential's quench.", "known_error": "It was 4% from the measured density (root mean square) in 45 oxide glasses and dense films.", "g_per_cm3": 6.4}, "thermal_conductivity": {"method": "Calculated by the harmonic theory of Allen and Feldman, in r²SCAN+rVV10 without spin, by our plane-wave PAW DFT code. That relaxed the cell's atoms again at its volume, to 0.003 eV/Å, and found its force constants by perturbation theory, at 500 eV and Γ. They were interpolated to 4×4×4 wavevectors, with the long-ranged forces of the Born charges. A mode's diffusivity sums its couplings to the others by the heat flux, and we gave that sum's delta function a Gaussian's standard deviation of 1 meV, which is four spacings of the lower half of the modes. The modes have Bose–Einstein statistics, and the structure is frozen at every temperature. Anharmonicity, the long free paths of sound waves, any electrons' heat and a film's interfaces are left out.", "known_error": "It usually reads low, and it failed its check on films. For about 55 bulk oxide glasses at room temperature, it gave a median 0.8 of the measured value, and 0.65 to 1.1 for eight in ten. About a quarter of those were measured as diffusivities, which we multiplied by our own heat capacities. For 19 oxide and nitride films the median was 0.8 too, but that range was 0.5 to 1.6, and it predicted the changes between one laboratory's films no better than assuming none. In–Zn and In–Ga–Zn oxides read 0.45 to 0.75, and no oxide of Hf or Zr could be checked. Other temperatures are nearly unchecked, and the cold values can be much lower still, as Si₃N₄'s was at 100 K.", "at_300_k_w_per_m_k": 0.832, "along_x_y_and_z_at_300_k_w_per_m_k": [0.854, 0.818, 0.825], "by_temperature_w_per_m_k": {"100 K": 0.449, "150 K": 0.601, "200 K": 0.707, "250 K": 0.781, "300 K": 0.832, "400 K": 0.895, "500 K": 0.929, "600 K": 0.949}}, "dielectric_response": {"method": "Perturbation theory in r²SCAN+rVV10 by our DFT code, on a shifted 2×2×2 mesh, with the ions' part from the harmonic modes at Γ. One soft mode can dominate that part in a cell.", "known_error": "These weren't themselves checked against measurements. In 356 oxide cells both constants were a median 2% above those of a method in VASP, whose static constant erred by about 25% against measured oxides. That one was 1.6 to 1.8 times too high for five of nine films with much La or Zr, and only 0.4 to 0.6 of the four highest measured constants, those of Nb₂O₅, SrTa₂O₆, LaLuO₃ and a bismuth borate.", "electronic_dielectric_constant": 4.42, "static_dielectric_constant": 16.7, "mean_born_charges_e": {"In": 3.35, "O": -2.21, "Sn": 4.06, "Zn": 2.21, "Zr": 5.08}}, "notes_on_the_results": {"remarks": ["2 of the 6 melts showed Bragg peaks at first, and ended amorphous only when cooled again, faster."]}, "run_times": ["r²SCAN+rVV10 relaxation, perturbation theory with a field and Allen–Feldman sums in our DFT code (99 atoms): 571 s on 16 vCPUs (AMD EPYC)."]}